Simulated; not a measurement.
{"material": "amorphous Hf₇₁Ta₂₉ oxide", "nominal_atomic_percent": {"Hf": 22.58, "O": 68.2, "Ta": 9.22}, "how_its_cells_were_made": "The learned potential PET-MAD-S 1.6 cooled 6 melts of about 101 atoms (starting temperature 4300 to 4500 K) at 94 to 99 K/ps, with its pressure corrected to DFT's, to 45% of their starting temperature, and then to 300 K in a few ps. VASP, in r²SCAN+rVV10 without spin, then relaxed each glass's atoms and volume at 0 K. Springs kept the hot anions from pairing. So fast a quench leaves more disorder than a real glass has, and the composition may really crystallise or unmix.", "cell": "Number 5 of 6. One cell's values scatter about the glass's.", "atoms_in_the_cell": {"Hf": 23, "O": 66, "Ta": 8}, "structure": {"method": "A learned potential's quench, last relaxed in r²SCAN+rVV10 by our DFT code.", "cubic_cell_side_angstrom": 10.661, "positions_angstrom": {"Hf": [[7.71, 0.23, 1.81], [2.46, 6.85, 0.98], [1.15, 5.49, 3.78], [10.65, 9.83, 1.46], [7.94, 4.4, 9.96], [5.91, 6.32, 1.63], [0.56, 3.08, 1.18], [1.87, 0.65, 3.65], [2.65, 3.34, 5.82], [10.39, 7.65, 6.62], [7.84, 6.38, 4.18], [0.62, 0.34, 6.64], [6.85, 3.35, 2.69], [1.8, 9.26, 9.25], [3.81, 10.46, 1.04], [4.25, 0.41, 7.66], [5.27, 4.29, 7.86], [9.58, 2.87, 4.43], [7.95, 8.42, 9.89], [7.81, 2.07, 7.21], [4.55, 5.79, 4.57], [6.12, 1.46, 10.05], [4.6, 7.58, 9.52]], "O": [[7.97, 6.73, 2.15], [9.47, 0.96, 0.92], [9.52, 4.32, 0.86], [9.23, 10.05, 3.15], [6.29, 7.63, 0.06], [9.89, 9.58, 5.72], [9.62, 0.77, 7.73], [7.97, 0.92, 5.61], [6.92, 4.7, 1.02], [6.3, 6.01, 5.76], [6.62, 10.37, 3.53], [5.88, 7.08, 3.49], [2.9, 4.5, 4.11], [1.28, 9.47, 3.01], [4.04, 1.14, 9.94], [2.35, 3.06, 0.27], [4.64, 6.1, 8.32], [6.36, 8.22, 8.3], [8.39, 1.93, 3.16], [0.37, 2.06, 9.84], [0.26, 3.63, 3.18], [8.6, 9.14, 1.02], [8.81, 7.92, 8.02], [0.82, 4.41, 5.55], [0.53, 6.14, 7.55], [9.65, 4.36, 8.88], [4.19, 6.02, 0.51], [3.86, 9.34, 8.7], [1.87, 4.18, 8.58], [0.34, 7.73, 1.1], [8.87, 6.37, 6.01], [8.14, 2.35, 9.31], [1.09, 5.33, 1.55], [2.37, 7.41, 9.69], [2.02, 9.99, 5.46], [9.92, 6.26, 3.37], [1.03, 7.28, 5.02], [2.12, 0.49, 8.24], [3.78, 2.54, 7.73], [3.8, 8.48, 0.89], [3.19, 1.64, 4.99], [3.81, 9.65, 3.49], [5.73, 2.22, 3.92], [7.73, 10.57, 9.79], [0.34, 1.37, 4.86], [6.55, 3.38, 6.68], [2.68, 6.92, 3.06], [7.53, 8.33, 5.31], [3.64, 1.14, 2.53], [5.38, 4.74, 3.01], [9.34, 3.25, 6.46], [10.37, 9.77, 9.87], [7.19, 5.48, 8.35], [1.17, 2.42, 7.17], [0.81, 9.06, 7.58], [4.96, 10.62, 5.87], [4.1, 4.6, 6.2], [3.79, 7.5, 5.43], [5.8, 10.57, 0.85], [8.09, 4.37, 3.98], [1.85, 10.22, 0.38], [6.98, 2.07, 1.11], [6.12, 0.96, 8.06], [5.91, 3.45, 9.58], [8.79, 6.55, 10.39], [0.87, 1.3, 2.1]], "Ta": [[2.25, 2.41, 9.16], [8.3, 9.95, 4.77], [9.48, 0.8, 9.64], [9.74, 6.24, 1.38], [4.93, 0.58, 4.11], [0.19, 4.31, 7.52], [7.26, 6.97, 7.15], [2.55, 8.42, 4.43]]}}, "density": {"method": "The volume that VASP's r²SCAN+rVV10 gave after the learned potential's quench.", "known_error": "It was 4% from the measured density (root mean square) in 45 oxide glasses and dense films.", "g_per_cm3": 9.06}, "thermal_conductivity": {"method": "Calculated by the harmonic theory of Allen and Feldman, in r²SCAN+rVV10 without spin, by our plane-wave PAW DFT code. That relaxed the cell's atoms again at its volume, to 0.003 eV/Å, and found its force constants by perturbation theory, at 500 eV and Γ. They were interpolated to 4×4×4 wavevectors, with the long-ranged forces of the Born charges. A mode's diffusivity sums its couplings to the others by the heat flux, and we gave that sum's delta function a Gaussian's standard deviation of 1.2 meV, which is four spacings of the lower half of the modes. The modes have Bose–Einstein statistics, and the structure is frozen at every temperature. Anharmonicity, the long free paths of sound waves, any electrons' heat and a film's interfaces are left out.", "known_error": "It usually reads low, and it failed its check on films. For about 55 bulk oxide glasses at room temperature, it gave a median 0.8 of the measured value, and 0.65 to 1.1 for eight in ten. About a quarter of those were measured as diffusivities, which we multiplied by our own heat capacities. For 19 oxide and nitride films the median was 0.8 too, but that range was 0.5 to 1.6, and it predicted the changes between one laboratory's films no better than assuming none. In–Zn and In–Ga–Zn oxides read 0.45 to 0.75, and no oxide of Hf or Zr could be checked. Other temperatures are nearly unchecked, and the cold values can be much lower still, as Si₃N₄'s was at 100 K.", "at_300_k_w_per_m_k": 0.81, "along_x_y_and_z_at_300_k_w_per_m_k": [0.811, 0.782, 0.837], "by_temperature_w_per_m_k": {"100 K": 0.397, "150 K": 0.547, "200 K": 0.662, "250 K": 0.748, "300 K": 0.81, "400 K": 0.89, "500 K": 0.935, "600 K": 0.962}}, "dielectric_response": {"method": "Perturbation theory in r²SCAN+rVV10 by our DFT code, on a shifted 2×2×2 mesh, with the ions' part from the harmonic modes at Γ. One soft mode can dominate that part in a cell.", "known_error": "These weren't themselves checked against measurements. In 356 oxide cells both constants were a median 2% above those of a method in VASP, whose static constant erred by about 25% against measured oxides. That one was 1.6 to 1.8 times too high for five of nine films with much La or Zr, and only 0.4 to 0.6 of the four highest measured constants, those of Nb₂O₅, SrTa₂O₆, LaLuO₃ and a bismuth borate.", "electronic_dielectric_constant": 4.42, "static_dielectric_constant": 20.8, "mean_born_charges_e": {"Hf": 5.11, "O": -2.5, "Ta": 5.91}}, "run_times": ["r²SCAN+rVV10 relaxation, perturbation theory with a field and Allen–Feldman sums in our DFT code (97 atoms): 795 s on 16 vCPUs (AMD EPYC)."]}